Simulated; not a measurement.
{"formula": "La5Ti2O12", "space_group": "C2/m", "property": "lattice thermal conductivity", "of": {"temperature_K": 300}, "method": {"name": "harmonic phonons by finite displacements in r²SCAN", "program": "Our DFT code for the forces and phonopy 4.13 for the interpolation, with our own scripts for the force constants and sums", "known_error": "In our tests of r²SCAN, 11 of 136 crystals with a measured structure had an imaginary mode, and in 7 crystals whose lowest mode was at 20i to 73i cm⁻¹, VASP's lay within 9 cm⁻¹ of it."}, "notes": ["The electrons are smeared by 0.15 eV, which weakens any anomaly that comes from the Fermi surface.", "The k-points can move a metal's low modes far: in our tests a denser mesh raised one by half in one metal, and made a large imaginary one real in another.", "The spectrum is that of this magnetic state, and weak moments that the real metal lacks could hide an instability.", "Wavevectors q are in the reciprocal axes of the conventional cell.", "The remaining notes are on the crystal's structure and ground state.", "Without a U, r²SCAN can turn an insulating oxide or halide with moments into a metal.", "r²SCAN can give a metal moments that are too large, or that the real one lacks, and can choose the wrong order."], "caution": "Some of these results are doubtful; see the notes after them.", "values": {"conductivity_W_per_m_K": null}, "structure": {"cell": {"a": 12.854, "b": 6.072, "c": 7.732, "beta": 107.27}, "sites": [["La", "2a", 0, 0, 0], ["La", "4i", 0.3054, 0, 0.6607], ["La", "4i", 0.3105, 0, 0.1463], ["Ti", "4h", 0, 0.2366, 0.5], ["O", "4i", 0.0016, 0, 0.6699], ["O", "4i", 0.4983, 0, 0.6699], ["O", "8j", 0.1554, 0.2481, 0.0789], ["O", "8j", 0.1567, 0.2635, 0.5775]], "relaxed_in": "r²SCAN", "starting_structure": "a calculated one from the Alexandria database"}, "ground_state": {"method": "r²SCAN", "program": "our DFT code", "energy_above_hull_meV_per_atom": 72, "magnetic_order": "ferromagnetic", "kind_of_order_is_decided_in_this_method": false}, "notes_on_the_results": {"notes": ["No conductivity was calculated, since the Boltzmann equation needs every phonon to be real.", "The imaginary modes weren't calculated again with more k-points, although too few can make one where the bands are steep.", "There are imaginary modes at 4 of the 6 wavevectors that were calculated. The lowest calculated mode is 87i cm⁻¹ at the zone-boundary point q = (1, 0, 0). It has 71% of its kinetic energy on Ti and 28% on O, and moves the atoms mostly along b. So in r²SCAN the crystal would distort at 0 K, but that functional can invent such a mode in a magnetic metal. In our test it gave a stable ferromagnet (hcp Co) a mode of about 250i cm⁻¹ in two codes, where PBEsol has a real one at 266 cm⁻¹.", "The remaining notes are on the crystal's structure and ground state.", "The magnetic order is undecided, since the lowest states are too close to rank with confidence."]}, "run_times": {"this_property": ["Our DFT code, r²SCAN single point, 150 runs (spin-polarised): from 51 s (19 atoms, 192 k-points) to 5.2 min (38 atoms, 96 k-points) on 16 vCPUs (AMD EPYC), summing to 5.5 h.", "phonopy, phonon spectrum and thermal properties from given force constants (19 atoms): 4 s on 4 vCPUs (AMD EPYC).", "phonopy, phonon density of states from given force constants (19 atoms): 3 s on 4 vCPUs (AMD EPYC).", "Together these used 87 vCPU-hours."]}}